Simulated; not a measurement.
{"formula": "ScMn2Al10", "space_group": "Cmcm", "property": "altermagnetism and spin splitting", "method": {"name": "r²SCAN", "program": "dft", "known_error": "Its classing of a given order agreed with a second analysis for all 137 antiferromagnets in our tests, so it is as sure as the calculated order and structure."}, "notes": ["In the calculated order, spins are opposed in all of the Mn–Mn pairs at 4.47 Å and in none at 5.09 Å. The real crystal's pattern can be another.", "The remaining notes are on the crystal's structure and ground state.", "r²SCAN can give a metal moments that are too large, or that the real one lacks, and can choose the wrong order."], "values": {"is_altermagnet": false, "largest_spin_moment_within_a_sphere_μB": 2.29, "best_other_order_less_best_altermagnet_meV_per_magnetic_atom": -65}, "structure": {"cell": {"a": 8.936, "b": 10.173, "c": 8.955}, "sites": [["Sc", "4c", 0, 0.1335, 0.25], ["Mn", "8d", 0.25, 0.25, 0], ["Al", "8e", 0.2291, 0, 0], ["Al", "8f", 0, 0.148, 0.5956], ["Al", "8f", 0, 0.373, 0.0407], ["Al", "8g", 0.1547, 0.6295, 0.25], ["Al", "8g", 0.2252, 0.3628, 0.25]], "relaxed_in": "r²SCAN", "starting_structure": "a calculated one from the Alexandria database"}, "ground_state": {"method": "r²SCAN", "program": "dft", "energy_above_hull_meV_per_atom": 34, "magnetic_order": "antiferromagnetic"}, "notes_on_the_results": {"notes": ["It isn't an altermagnet, since a translation takes one spin's atoms to the other's, which makes the two spins' bands the same at every k-point. Of the orders that were searched, the best altermagnet lies 65 meV per Mn higher. That compares the best order of each sort on the structure and k-points of the search's rougher runs, and so leaves out what each gains by relaxing."]}}